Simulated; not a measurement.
{"formula": "GdNi2Ga3", "space_group": "P6/mmm", "property": "electric field gradients and quadrupole couplings", "method": {"name": "r²SCAN", "program": "our DFT code", "known_error": "In our tests on 74 crystals, none a known magnet or with a U, 83 quadrupole couplings lay typically 10% from the measured ones, but small ones can be far off, and in four salts with nearly degenerate d orbitals Fe's Mössbauer splittings were mostly 1.6 to 3 times too large."}, "notes": ["The gradients are for atoms at rest. Vzz is the tensor's principal value of largest size. A coupling is the size of eQVzz/h, for the isotope's tabulated quadrupole moment Q (Stone, IAEA, INDC(NDS)-0833, 2021).", "Spin–orbit coupling is left out, which can move the gradients at and beside Gd. In our tests it moved some heavy elements' by next to nothing, and Bi's in Bi₂Se₃ by over half.", "The gradient at Ni is less sure than the known error says. In our repeats of gradients over 0.3 × 10²¹ V/m² that passed our other checks, our DFT code's and VASP's sizes differed by over a quarter at 17 of 48 sites of Ni and 12 of 44 of Ir, against 4% of all others.", "The gradient at Gd is less sure than the known error says: in our tests on three metals, Gd's was 0.4 to 1.6 times the measured one.", "The gradients are those of the magnetic state, whose order, uneven filling of the orbitals or slight distortion can give a site a gradient or an asymmetry that the structure's symmetry forbids. Where it makes a site's atoms differ, the largest is given. An NQR line leaves out the hyperfine field of that order, which would split it.", "The remaining notes are on the crystal's structure and ground state.", "r²SCAN can choose the wrong magnetic order in a metal."], "caution": "Some of these results are doubtful; see the notes after them.", "structure": {"cell": {"a": 5.206, "c": 3.97}, "sites": [["Gd", "1a", 0, 0, 0], ["Ni", "2c", "1/3", "2/3", 0], ["Ga", "3g", 0.5, 0, 0.5]], "relaxed_in": "r²SCAN", "starting_structure": "a calculated one from the Open Quantum Materials Database"}, "values": {"sites": {"Gd": {"Vzz_1e21_V_per_m2": 12.7, "asymmetry": 0.01, "isotope": "155Gd", "quadrupole_coupling_size_MHz": 390, "highest_NQR_line_MHz": 195}, "Ni": {"Vzz_1e21_V_per_m2": 1.3, "asymmetry": 0.07, "isotope": "61Ni", "quadrupole_coupling_size_MHz": 5.1, "highest_NQR_line_MHz": 2.55}, "Ga": {"Vzz_1e21_V_per_m2": -7.8, "asymmetry": 0.18, "Vzz_axis": "along c", "isotope": "69Ga", "quadrupole_coupling_size_MHz": 32.3, "highest_NQR_line_MHz": 16.2}}}, "ground_state": {"method": "r²SCAN", "program": "our DFT code", "energy_above_hull_meV_per_atom": 8, "magnetic_order": "antiferromagnetic"}, "notes_on_the_results": {"notes": ["By Löwdin's projections, Ga's p orbital along the axis of Vzz holds 0.98 electrons, and the two across it 0.75 each on average. These counts move charge from anions to cations, so they compare only between sites with like neighbours, and to about 0.03 electron. In our tests such counts followed large changes of a gradient, but not always those of about 10%.", "At Gd and Ni, a coarser mesh of k-points may change the gradient by up to a quarter, or by 0.04 × 10²¹ V/m² where it is small."]}, "run_times": {"this_property": ["Our DFT code, r²SCAN single point with electric field gradients, 2 runs (12 atoms, spin-polarised): 32 s (448 k-points) and 71 s (990 k-points) on 16 vCPUs (Intel Xeon).", "Our DFT code, r²SCAN single point (12 atoms, 650 k-points, spin-polarised): 47 s on 16 vCPUs (Intel Xeon).", "Together these used 40 vCPU-minutes."]}}